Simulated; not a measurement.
{"formula": "RbTlS4", "space_group": "P1", "property": "spin–orbit splittings at the band edges", "method": {"name": "r²SCAN with spin–orbit coupling", "program": "dft", "known_error": "In our tests on 11 semiconductors with no atom heavier than tellurium, r²SCAN's split-off energies were typically 5% under the measured ones (in Carrier and Wei, arXiv:cond-mat/0403409), while its gaps are usually too narrow, and its spin splittings have had only one test against measurement (Sakano et al., arXiv:1205.3005)."}, "notes": ["The bands, and so the gap, were made self-consistent with spin–orbit coupling, with no atom moved.", "Coordinates of k are in the reciprocal axes of the conventional cell.", "The remaining notes are on the crystal's structure and ground state.", "The gap in r²SCAN+rVV10 is typically 20 to 30% too narrow, by our tests.", "With spin–orbit coupling a gap in r²SCAN+rVV10 is usually too narrow, so it needn't be nearer the real one than the gap without."], "structure": {"cell": {"a": 5.078, "b": 5.203, "c": 6.648, "alpha": 84.3, "beta": 82.47, "gamma": 79.26}, "sites": [["Rb", "1a", 0, 0, 0], ["Tl", "1a", 0.1638, 0.3723, 0.426], ["S", "1a", 0.4666, 0.7496, 0.6213], ["S", "1a", 0.4981, 0.4451, 0.8491], ["S", "1a", 0.5657, 0.5825, 0.1158], ["S", "1a", 0.8315, 0.8651, 0.5332]], "relaxed_in": "r²SCAN+rVV10", "starting_structure": "a calculated one from the Alexandria database"}, "values": {"r²SCAN_gap_without_the_coupling_eV": 1.87, "r²SCAN_gap_with_the_coupling_eV": 1.7, "valence_top_at": "near k = (0.21, 0.07, −0.01)", "conduction_bottom_at": "near k = (0.29, 0.01, 0.39)", "valence_spin_splitting_meV": 58, "conduction_spin_splitting_meV": 230}, "ground_state": {"method": "r²SCAN+rVV10", "program": "dft", "energy_above_hull_meV_per_atom": 33, "magnetic_order": "none"}, "notes_on_the_results": {"notes": ["Without the coupling, neither edge is a threefold level that lies clear of the other bands, so no split-off energy is given.", "Spins at the valence edge: the band's two branches lie 58 meV apart, with their spins roughly along [3 1 0]. The edge is a valley away from the k-points at which time reversal makes them meet, so it has no linear coefficient. Of such points the band comes nearest to the edge at Γ, 47 meV lower, near which its branches part by 2αk, with α of 0.20 eV Å roughly along [0 1 3], 0.16 roughly along [3 0 −1], and next to nothing at right angles to both.", "Spins at the conduction edge: the band's two branches lie 232 meV apart, with their spins roughly along [3 1 −2]. The edge is a valley away from the k-points at which time reversal makes them meet, so it has no linear coefficient. Of such points the band comes nearest to the edge at the zone-boundary point k = (0.5, 0.5, 0), 229 meV higher, near which its branches part by 2αk, with α of 0.31 eV Å roughly along [3 2 2], 0.09 roughly along [1 −1 0], and next to nothing at right angles to both."]}, "run_times": {"this_property": ["r²SCAN single point, 2 runs (6 atoms): 12 s (60 k-points) and 30 s (252 k-points) on 4 vCPUs (Intel Xeon).", "r²SCAN single point with band energies, 3 runs (6 atoms, 60 k-points): from 19 s (bands at 104 k-points) to 28 s (bands at 196 k-points) on 4 vCPUs (Intel Xeon), summing to 69 s.", "r²SCAN+SOC single point with band energies (6 atoms, 60 k-points, with a search for the band edges over many further k-points): 11 s on 16 vCPUs (AMD EPYC).", "Together these used 10 vCPU-minutes."]}}